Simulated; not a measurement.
{"formula": "RuOF2", "space_group": "Pca2_1", "property": "electric field gradients and quadrupole couplings", "method": {"name": "r²SCAN+rVV10", "program": "dft", "known_error": "In our tests on 74 crystals, none a known magnet or with a U, 83 quadrupole couplings lay typically 10% from the measured ones, but small ones can be far off, and in four salts with nearly degenerate d orbitals Fe's Mössbauer splittings were mostly 1.6 to 3 times too large."}, "notes": ["The gradients are for atoms at rest. Vzz is the tensor's principal value of largest size. A coupling is the size of eQVzz/h, for the isotope's tabulated quadrupole moment Q (Stone, IAEA, INDC(NDS)-0833, 2021). A site's number counts its element's sites in the structure's order.", "The gradients are those of the magnetic state, whose order, uneven filling of the orbitals or slight distortion can give a site a gradient or an asymmetry that the structure's symmetry forbids. Where it makes a site's atoms differ, the largest is given. An NQR line leaves out the hyperfine field of that order, which would split it.", "The remaining notes are on the crystal's structure and ground state.", "Without a U, the gap in r²SCAN+rVV10 of a compound with moments on an open d shell can be several times too narrow.", "r²SCAN+rVV10 can choose the wrong magnetic order, or give one to a crystal that really has none."], "caution": "The crystal's structure or ground state is in some doubt; see the notes after the results.", "structure": {"cell": {"a": 4.938, "b": 7.388, "c": 4.926}, "sites": [["Ru", "4a", 0.0093, 0.1585, 0], ["O", "4a", 0.1549, 0.0672, 0.3519], ["F", "4a", 0.1409, 0.3797, 0.1014], ["F", "4a", 0.157, 0.7457, 0.1562]], "relaxed_in": "r²SCAN+rVV10", "starting_structure": "a calculated one from the Open Quantum Materials Database"}, "values": {"sites": {"Ru": {"Vzz_1e21_V_per_m2": 9.06, "asymmetry": 0.27, "isotope": "101Ru", "quadrupole_coupling_size_MHz": 101, "highest_NQR_line_MHz": 29.8}, "O": {"Vzz_1e21_V_per_m2": -6.64, "asymmetry": 0.46, "Vzz_axis": "at 87° to its shortest bond (to Ru)", "isotope": "17O", "quadrupole_coupling_size_MHz": 4.11, "highest_NQR_line_MHz": 1.19}, "F1": {"Vzz_1e21_V_per_m2": 13.3, "asymmetry": 0.16}, "F2": {"Vzz_1e21_V_per_m2": 14.0, "asymmetry": 0.56}}}, "ground_state": {"method": "r²SCAN+rVV10", "program": "dft", "energy_above_hull_meV_per_atom": 51, "magnetic_order": "antiferromagnetic"}, "notes_on_the_results": {"notes": ["By Löwdin's projections, O's p orbital along the axis of Vzz holds 1.70 electrons, and the two across it 1.57 each on average. These counts move charge from anions to cations, so they compare only between sites with like neighbours, and to about 0.03 electron. In our tests an imbalance of under 0.2 electron followed the gradient poorly.", "The remaining notes are on the crystal's structure and ground state.", "Another structure of this formula, one from OQMD in space group Immm, lies 20 meV per atom below the crystal.", "The ground state leaves out spin–orbit coupling, which is strong on Ru, and can change or remove the moments, and with them the order and any gap."]}, "run_times": {"this_property": ["r²SCAN+rVV10 single point with electric field gradients (16 atoms, 216 k-points, spin-polarised): 44 s on 16 vCPUs (AMD EPYC).", "r²SCAN+rVV10 single point (16 atoms, 216 k-points, spin-polarised): 55 s on 16 vCPUs (Intel Xeon).", "Together these used 26 vCPU-minutes."]}}